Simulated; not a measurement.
{"property": "core-level binding energies and their shifts (XPS)", "surface": "bare monoclinic HfO₂(-111)", "species": "Si(OEt)4 (tetraethoxysilane), adsorbed whole. 3 of its O are each bonded to 1 Hf of the surface; its Si is bonded to 1 O of the surface.", "structure_from": "r²SCAN+rVV10 in our DFT code relaxed it, after a search with a learned potential. It's the lowest structure found in which the adsorbate stays whole, and its reactions, which may lead lower, weren't searched for. In that functional it lies at -3.37 eV from the clean slab and the free adsorbate.", "series": ["Core levels after adsorption of the compounds SiX4 on bare monoclinic HfO₂(-111), changing the ligands", "Core levels after adsorption of Si(OEt)4 on bare oxides, changing the oxide", "Core levels after adsorption of Si(OEt)4 on monoclinic HfO₂(-111), changing how the surface is ended"], "slab": "The slab was cut from the bulk crystal, with 3 trilayers, of which the lowest is held. Its back is bare and relaxed. Here its cell has 76 O, 36 Hf, Si, 8 C and 20 H in all, on 1.31 nm², which makes 0.76 of the added species per nm².", "definition": "A binding energy is the energy that takes one electron out of that atom's core shell, with the other electrons relaxed and the nuclei held, as in the main line of an X-ray photoelectron spectrum (XPS). It counts from the clean face's vacuum level, with the substrate's own lines held where they are on the clean face, as spectra are aligned in practice. A measured spectrum counts from the sample's Fermi level, and so lies several eV lower, so it's the distances between the lines here, the substrate's included, that compare with one. A shift is this line less the other, so that a positive one is a higher binding energy. Its initial-state part is the change in the depth of the shell's Kohn–Sham level without a hole, and its final-state part is the rest, which is negative where the hole is better screened. Satellites, multiplets and vibrations are left out.", "method": "Plane-wave PAW DFT in VASP 6.6.1, in r²SCAN, HSE06 and PBEsol, all on that one structure, with a cutoff of 450 eV, real-space projectors, Gaussian smearing of 0.05 eV, the Γ point, and the Coulomb kernel cut off across the vacuum. The PAW files are O, Hf_sv_GW, Si_GW, C and H. Each energy is the difference of two self-consistent total energies, with and without the hole (ΔSCF). The hole is spherical and has no spin, and the rest of the core is frozen. The runs have no spin. The electron leaves the slab. Our own classical correction turns the thin slab, with a hole in every cell, into a thick solid with one hole. It treats the hole as a charge in a layered dielectric (after Komsa and Pasquarello, Phys. Rev. Lett. 110, 095505, 2013), whose permittivity is the slab's own answer to a field in r²SCAN. With a hole the bands' fillings are held, with few or no empty bands, so VASP's warnings of too few bands and of their order are expected. The energy is minimised until a step gains under 3 meV, or for at most 16 steps (twice, if those still gain over 30), in PBEsol from the ground state's orbitals, and then in each other functional from the last one's. That aims at the state which grows out of the ground state, though where the hole pulls an empty level down, electrons can drift into it. Charges are Bader's, from critic2, and count the hole's own. They're only a rough guide to a shift, since a hole makes its atom's basin swell, and the border between two atoms of one element moves easily. So a species' gain of Bader electrons overstates what the hole draws from the slab, most of all where its atom is bonded to the surface. A bond here is a distance within about 0.4 Å of the sum of two covalent radii.", "scale": "The calculation gives only differences, so each functional is made to match one measured line of each element, which no shift depends on: Si 2p3/2 at 107.1 eV in SiH4 gas (our estimate from the 107.3 eV that Ozaki et al., 2016 give for Si 2p, which we take for the doublet's centre); O 1s at 539.9 eV in H2O gas (as given by Ozaki et al., 2016); C 1s at 290.84 eV in CH4 gas (as given by Wang and Chong, 2025); Hf 4f7/2 at 14.2 eV from the Fermi level in hafnium (as given by the X-Ray Data Booklet), with HSE06 made to match r²SCAN on HfCl4 gas instead. ", "known_errors": "Our lab check was on OH, water and small molecules on oxides, half of them on TiO₂. r²SCAN missed 14 measured shifts between two lines of one element in one sample by 0.30 eV on average, or 11% of their mean size (HSE06 by 0.31 eV and PBEsol by 0.29 eV), and by 1.1 at most, and had the right sign in 14 of the 14 of 0.2 eV or more. It missed 4 distances between lines of unlike elements by 0.34 eV on average, or 0.16% (HSE06 by 0.26 eV and PBEsol by 0.53 eV), and by 0.5 at most. That met our own marks. It had no case like this one, with such a species on this sort of substrate, so these values' errors may be larger. A transition metal's own line in a compound is less sure: r²SCAN missed 6 measured shifts of Ti, Cr, Fe and Co between gases by 0.45 eV on average, or 18% (HSE06 by 0.30 eV). The scale of Hf is set in a metallic crystal, and carries over to other materials less well. On such scales r²SCAN's binding energies of gases were off from measurements by -0.1 to +0.1 eV for Sn, -1.2 to -0.3 eV for Ti, -1.1 to -0.3 eV for Cr, +0.3 to +0.4 eV for Fe and +0.2 to +0.9 eV for Co (at most 0.3%), and no other element was tested. A distance between such a line and another element's has that error too, and shifts between like compounds should be surer. On the molecules by which we chose the PAW files, r²SCAN's shifts differed on average from those of all-electron PySCF, whose whole core relaxes, by 0.18 eV for Si (7%; 6 molecules; 0.11 eV in the final-state part alone), 0.03 eV for O (2%; 8 molecules; 0.05 eV in the final-state part alone), 0.05 eV for C (1%; 10 molecules; 0.03 eV in the final-state part alone) and 0.04 eV for Hf (2%; 3 molecules; 0.25 eV in the final-state part alone). In tests on a few insulators and semiconductors, a line moved by 0.03 eV on average and 0.16 at most with the holes twice as far apart, at the same coverage (21 holes, in PBEsol); by 0.03 eV on average and 0.10 at most with a thicker slab (9 holes, in PBEsol); by 0.01 eV on average and 0.08 at most with a finer k-mesh (15 holes, in PBEsol); by 0.03 eV on average and 0.13 at most with a cutoff of 600 eV and exact projectors (9 holes, in r²SCAN). Between our thin slabs of one compound, the distance of the substrate's own lines from each other varies by up to about 0.4 eV (0.7 in SrTiO₃). No shift of a surface species from a free molecule was checked against measurements, and such a one also has the error of the face's vacuum level. The lines are for this coverage, and include the field of the species in the other cells. In three PBEsol tests outside metals, a quarter of the coverage moved a line by 0.14 to 0.37 eV, or 14 to 27% of the species' change to the vacuum level. A line also depends on its structure: bonds 0.02 Å shorter moved one molecule's Hf 4f by 0.22 eV.", "substrate": {"about": "Its own lines are of a hole on one atom near the clean slab's middle, which is only 4 Å under its outermost atoms, moved by their initial-state shifts to the mean of that element's atoms there.", "binding_energy_eV": {"Hf 4f7/2": {"r²SCAN": 21.57, "HSE06": 21.54, "PBEsol": 21.24}, "O 1s": {"r²SCAN": 535.48, "HSE06": 535.48, "PBEsol": 535.65}}, "standard_deviation_of_those_atoms'_levels_in_r²SCAN_eV": {"Hf": 0.1, "O": 0.33}, "electronic_permittivity_in_the_slab's_middle_in_r²SCAN": 4.5, "change_of_the_vacuum_level_from_the_clean_face's_in_r²SCAN_eV": -1.12}, "lines": [{"line": "Si 2p3/2", "atom": "Si1", "which_is": "Si in Si(OEt)4, bonded to 4 O, and to O of the surface", "atoms_like_it_with_itself": 1, "bond_lengths_ang": {"O": [1.68, 1.71, 1.74, 1.75], "surface O": [1.74]}, "height_over_the_clean_face's_outermost_heavy_atom_ang": 1.2, "binding_energy_eV": {"r²SCAN": 108.27, "HSE06": 108.33, "PBEsol": 108.03}, "shifts": [{"from": "free Si(OEt)4's Si bonded to 4 O", "eV": {"r²SCAN": 0.77, "HSE06": 0.78, "PBEsol": 0.67}, "initial-state_part_in_r²SCAN_eV": 2.13, "final-state_part_in_r²SCAN_eV": -1.36}], "in_r²SCAN": {"bader_charge_without_and_with_the_hole_e": [3.21, 3.33], "species'_gain_of_bader_electrons_with_the_hole": 0.28, "correction_for_the_hole's_images_already_included_eV": 2.67}}, {"line": "O 1s", "atom": "O2", "which_is": "O in Si(OEt)4, bonded to C and Si, and to Hf of the surface", "atoms_like_it_with_itself": 3, "bond_lengths_ang": {"C": [1.45], "Si": [1.75], "surface Hf": [2.27]}, "height_over_the_clean_face's_outermost_heavy_atom_ang": 1.1, "binding_energy_eV": {"r²SCAN": 537.83, "HSE06": 537.82, "PBEsol": 537.89}, "shifts": [{"from": "the substrate's own line", "eV": {"r²SCAN": 2.34, "HSE06": 2.33, "PBEsol": 2.24}, "initial-state_part_in_r²SCAN_eV": 1.39, "final-state_part_in_r²SCAN_eV": 0.95}, {"from": "free Si(OEt)4's O bonded to C and Si", "eV": {"r²SCAN": 0.27, "HSE06": 0.28, "PBEsol": 0.23}, "initial-state_part_in_r²SCAN_eV": 1.79, "final-state_part_in_r²SCAN_eV": -1.52}], "in_r²SCAN": {"bader_charge_without_and_with_the_hole_e": [-1.36, -0.8], "species'_gain_of_bader_electrons_with_the_hole": 0.17, "range_of_the_like_atoms'_initial-state_shifts_from_this_one_eV": [-0.08, 0.22], "correction_for_the_hole's_images_already_included_eV": 2.66}}, {"line": "C 1s", "atom": "C3", "which_is": "C in Si(OEt)4, bonded to 2 H, O and C", "atoms_like_it_with_itself": 4, "bond_lengths_ang": {"H": [1.09, 1.09], "O": [1.45], "C": [1.51]}, "height_over_the_clean_face's_outermost_heavy_atom_ang": 2.2, "binding_energy_eV": {"r²SCAN": 291.84, "HSE06": 291.9, "PBEsol": 291.79}, "shifts": [{"from": "free Si(OEt)4's C bonded to 2 H, O and C", "eV": {"r²SCAN": -0.16, "HSE06": -0.14, "PBEsol": -0.2}, "initial-state_part_in_r²SCAN_eV": 1.03, "final-state_part_in_r²SCAN_eV": -1.19}], "in_r²SCAN": {"bader_charge_without_and_with_the_hole_e": [0.47, -0.59], "species'_gain_of_bader_electrons_with_the_hole": 0.15, "range_of_the_like_atoms'_initial-state_shifts_from_this_one_eV": [-0.08, 0.08], "correction_for_the_hole's_images_already_included_eV": 2.76}}, {"line": "O 1s", "atom": "O4", "which_is": "O in Si(OEt)4, bonded to C and Si", "atoms_like_it_with_itself": 1, "bond_lengths_ang": {"C": [1.42], "Si": [1.68]}, "height_over_the_clean_face's_outermost_heavy_atom_ang": 2.9, "binding_energy_eV": {"r²SCAN": 537.35, "HSE06": 537.33, "PBEsol": 537.45}, "shifts": [{"from": "the substrate's own line", "eV": {"r²SCAN": 1.86, "HSE06": 1.85, "PBEsol": 1.8}, "initial-state_part_in_r²SCAN_eV": 0.41, "final-state_part_in_r²SCAN_eV": 1.45}, {"from": "free Si(OEt)4's O bonded to C and Si", "eV": {"r²SCAN": -0.21, "HSE06": -0.21, "PBEsol": -0.21}, "initial-state_part_in_r²SCAN_eV": 0.82, "final-state_part_in_r²SCAN_eV": -1.03}], "in_r²SCAN": {"bader_charge_without_and_with_the_hole_e": [-1.39, -0.8], "species'_gain_of_bader_electrons_with_the_hole": 0.14, "correction_for_the_hole's_images_already_included_eV": 2.88}}, {"line": "C 1s", "atom": "C5", "which_is": "C in Si(OEt)4, bonded to 3 H and C", "atoms_like_it_with_itself": 4, "bond_lengths_ang": {"H": [1.09, 1.09, 1.09], "C": [1.51]}, "height_over_the_clean_face's_outermost_heavy_atom_ang": 2.4, "binding_energy_eV": {"r²SCAN": 290.44, "HSE06": 290.47, "PBEsol": 290.4}, "shifts": [{"from": "free Si(OEt)4's C bonded to 3 H and C", "eV": {"r²SCAN": 0.01, "HSE06": 0.03, "PBEsol": -0.04}, "initial-state_part_in_r²SCAN_eV": 1.03, "final-state_part_in_r²SCAN_eV": -1.02}], "in_r²SCAN": {"bader_charge_without_and_with_the_hole_e": [0.08, -1.13], "species'_gain_of_bader_electrons_with_the_hole": 0.1, "range_of_the_like_atoms'_initial-state_shifts_from_this_one_eV": [0.0, 0.17], "correction_for_the_hole's_images_already_included_eV": 2.8}}, {"line": "Hf 4f7/2", "atom": "Hf6", "which_is": "surface Hf bonded to 6 O, and to O of the species", "atoms_like_it_with_itself": 1, "bond_lengths_ang": {"O": [2.0, 2.05, 2.05, 2.25, 2.27, 2.31], "species O": [2.23]}, "height_over_the_clean_face's_outermost_heavy_atom_ang": -0.8, "binding_energy_eV": {"r²SCAN": 21.43, "HSE06": 21.4, "PBEsol": 21.11}, "shifts": [{"from": "the substrate's own line", "eV": {"r²SCAN": -0.14, "HSE06": -0.13, "PBEsol": -0.13}, "initial-state_part_in_r²SCAN_eV": -0.27, "final-state_part_in_r²SCAN_eV": 0.13}], "in_r²SCAN": {"bader_charge_without_and_with_the_hole_e": [2.65, 2.8], "correction_for_the_hole's_images_already_included_eV": 2.4}}, {"line": "Hf 4f7/2", "atom": "Hf7", "which_is": "surface Hf bonded to 6 O, and to O of the species", "atoms_like_it_with_itself": 2, "bond_lengths_ang": {"O": [2.03, 2.11, 2.11, 2.12, 2.15, 2.26], "species O": [2.24]}, "height_over_the_clean_face's_outermost_heavy_atom_ang": -1.3, "binding_energy_eV": {"r²SCAN": 21.78, "HSE06": 21.78, "PBEsol": 21.43}, "shifts": [{"from": "the substrate's own line", "eV": {"r²SCAN": 0.21, "HSE06": 0.24, "PBEsol": 0.19}, "initial-state_part_in_r²SCAN_eV": 0.14, "final-state_part_in_r²SCAN_eV": 0.07}], "in_r²SCAN": {"bader_charge_without_and_with_the_hole_e": [2.65, 2.8], "correction_for_the_hole's_images_already_included_eV": 2.37}}, {"line": "O 1s", "atom": "O8", "which_is": "surface O bonded to 3 Hf, and to Si of the species", "atoms_like_it_with_itself": 1, "bond_lengths_ang": {"Hf": [2.26, 2.28, 2.31], "species Si": [1.74]}, "height_over_the_clean_face's_outermost_heavy_atom_ang": -0.5, "binding_energy_eV": {"r²SCAN": 536.25, "HSE06": 536.26, "PBEsol": 536.39}, "shifts": [{"from": "the substrate's own line", "eV": {"r²SCAN": 0.76, "HSE06": 0.78, "PBEsol": 0.74}, "initial-state_part_in_r²SCAN_eV": 0.26, "final-state_part_in_r²SCAN_eV": 0.5}], "in_r²SCAN": {"bader_charge_without_and_with_the_hole_e": [-1.47, -0.88], "correction_for_the_hole's_images_already_included_eV": 2.47}}], "agreement_of_the_functionals": {"shifts_whose_sign_they_agree_on": 9, "shifts_whose_sign_they_disagree_on": 0, "other_shifts_within_0.1_eV_of_zero_in_one_or_more": 1, "their_mean_span": "0.06 eV, or 8% of the shifts' mean size"}, "clean_face's_top_atoms'_binding_energies_in_r²SCAN_eV": ["O bonded to 2 Hf, 0.0 Å deep: 534.35", "Hf bonded to 6 O, 1.4 Å deep: 21.67", "O bonded to 3 Hf, 0.5 Å deep: 535.17", "Hf bonded to 7 O, 1.4 Å deep: 21.33", "O bonded to 4 Hf, 2.2 Å deep: 535.37", "O bonded to 3 Hf, 1.0 Å deep: 535.04", "O bonded to 3 Hf, 2.5 Å deep: 535.28"], "structure": {"about": "In Å, with z along the outward normal. The atoms with lines are numbered, and the rest of the species and the slab's nearest atoms follow.", "cell_ang": [[11.87, 0.0, 0.0], [-4.945, 11.033, 0.0], [0.0, 0.0, 25.0]], "atoms": ["Si1 0.00 0.00 0.00", "O2 0.62 -1.63 -0.10", "C3 0.43 2.68 0.94", "O4 -0.16 -0.02 1.67", "C5 1.92 -3.24 1.19", "Hf6 1.45 1.99 -2.08", "Hf7 -1.72 0.42 -2.59", "O8 0.32 0.01 -1.71", "C 1.76 3.36 1.21", "O 0.58 1.64 -0.05", "H 2.15 3.84 0.31", "H 2.51 2.65 1.55", "H 1.62 4.13 1.97", "H -0.29 3.40 0.54", "H 0.02 2.23 1.84", "C -3.07 1.52 1.02", "C -2.76 0.11 0.57", "O -1.66 0.10 -0.38", "H -3.99 1.52 1.62", "H -2.27 1.93 1.63", "H -3.22 2.20 0.17", "H -2.48 -0.52 1.41", "H -3.60 -0.34 0.06", "C 0.55 -2.66 0.92", "H 2.30 -3.78 0.31", "H 2.63 -2.46 1.45", "H 1.86 -3.95 2.01", "H -0.14 -3.41 0.54", "H 0.11 -2.22 1.82", "C 0.39 0.37 3.96", "C 0.92 0.04 2.58", "H -0.33 -0.39 4.28", "H 1.20 0.40 4.69", "H -0.12 1.33 3.96", "H 1.65 0.79 2.26", "H 1.46 -0.91 2.61", "O 3.02 1.07 -1.24", "O -3.66 -0.13 -2.38", "O 2.31 1.07 -3.70", "O 2.69 3.61 -2.19", "O -0.46 1.95 -3.31", "O -2.84 2.20 -2.39", "O -1.20 -1.56 -3.10", "O -2.06 0.32 -4.72", "O 0.27 3.87 -1.73", "Hf 0.82 -2.13 -2.30", "O -0.42 -3.71 -1.71", "O 2.03 -3.84 -2.19", "O -3.35 -2.62 -1.25", "O 2.27 -6.37 -1.24", "Hf -4.89 -1.80 -2.18", "O 2.83 -1.50 -2.34", "O -6.02 0.09 -1.68", "Hf -4.85 1.62 -2.44", "Hf 3.98 0.19 -2.68", "Hf 1.46 5.37 -2.44", "O -0.47 -7.34 -1.78", "Hf -0.89 -1.51 -5.23", "Hf 0.73 -5.53 -2.16", "Hf -0.74 1.92 -5.50"]}, "run_times": ["the ground state of a slab in VASP, in PBEsol and then r²SCAN and then HSE06, with its answer to a field (141 atoms): 4,524 s on 16 vCPUs (AMD EPYC).", "a core hole of a slab in VASP, in PBEsol and then r²SCAN and then HSE06, 8 runs (141 atoms): 1,939 to 4,262 s each on 16 vCPUs (AMD EPYC, Intel Xeon)."]}